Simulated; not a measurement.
{"formula": "RuAl", "space_group": "Pm-3m", "property": "barrier to an atom's migration", "of": {"atom": "Al", "mechanism": "interstitial", "path": "the easiest"}, "method": {"name": "r²SCAN in a supercell, on paths from nudged elastic bands in the learned potential PET-OMat", "program": "The DFT code, with UPET 0.3.1 and ASE 3.30 for the paths", "known_error": "For self-interstitials in our tests, plain r²SCAN was within 0.06 eV of the measured barrier in four pure metals, and 0.8 eV above it in platinum."}, "notes": ["The barrier is the least energy, above the lowest form of one isolated interstitial, at which the hops that were found join into an endless path. The energy to make the interstitial, its binding to other defects, and zero-point motion are left out.", "Each energy has its own size correction, for the strain between the defect and its periodic copies, which the potential finds in a cell of 216 atoms.", "Within one search, any second potential only recalculates the energies, with no atom moved, and its figures aren't given here.", "The search follows a limited number of forms and hops, and can miss a lower path.", "Fixed settings of the search for hops, unless a run says otherwise: BFGS relaxes the defect's forms to 0.015 eV/Å or for 150 steps, whichever comes first. A band starts with 5 to 9 images between its ends, and has springs of 1 eV/Å² and the improved tangent. FIRE moves it to 0.3 eV/Å or for 25 steps, and then, with its top image climbing and looser limits for the others, to 0.04 eV/Å or for 80 steps. A band that passes a resting place is split there. A top image that hasn't settled is then moved on its own, by BFGS. A hop is given up if its ends relax to other places, if over 0.12 eV/Å is left on its top image, or if an atom jumps over 2.2 Å between images. In a larger cell BFGS relaxes each form and saddle to 0.01 eV/Å or for 110 steps, with a saddle kept from moving along its band. Any band still running 120 minutes into the search is stopped, and so is any relaxation at 180 minutes.", "Fixed settings of DFT's correction of a hop: it takes up to 10 quasi-Newton steps, which start from the potential's force constants and move no atom over 0.2 Å. They end once the next is predicted to change the energy by under 0.02 eV, or 0.06 after the last that is allowed, and that change is added. A saddle whose first forces reach 0.15 eV/Å (rms) is also tested by a step off it."], "values": {"barrier_eV": 0.09, "path_crosses_the_crystal": "in the bc plane", "hops_calculated_in_DFT": [{"between": "two like forms of the interstitial", "atoms_move_by_Å": [1.45, 1.07, 1.07], "saddle_above_the_lowest_form_eV": 0.09}], "neighbours_of_the_atom_that_moves_farthest": {"at_the_limiting_saddle": "2 Ru at 2.24 Å and 4 Al at 2.29 to 2.64 Å", "nearest_other_atom_there": "Ru at 2.62 Å", "nearest_Ru_there_had_they_not_moved": "1.62 Å"}, "size_correction_in_the_barrier_eV": -0.04, "by_the_learned_potential_alone": {"barrier_eV": 0.28, "energies_along_the_limiting_hop_without_size_correction_eV": [0.01, 0.06, 0.21, 0.32, 0.22, 0.05, 0.0], "limiting_hop_bows_by_Å": 0.0}}, "structure": {"cell": {"a": 2.982}, "sites": [["Ru", "1a", 0, 0, 0], ["Al", "1b", 0.5, 0.5, 0.5]], "relaxed_in": "r²SCAN", "starting_structure": "a measured one from the Crystallography Open Database"}, "ground_state": {"method": "r²SCAN", "program": "dft", "energy_above_hull_meV_per_atom": 0, "magnetic_order": "none"}, "notes_on_the_results": {"notes": ["The supercell has 54 atoms and repeats every 8.9 Å, with the crystal's lattice held. The interstitial is neutral, since the crystal is a metal. PET-MAD was tried first, but didn't reach the saddle of a hop that might decide the barrier.", "The potential's own values, the hops' lengths and the size corrections come from structures that the learned potential PET-OMat relaxed and DFT didn't. The potential was trained on PBE.", "As the potential relaxes it, without DFT, the interstitial is a pair of Al atoms 2.15 Å apart, in place of one on a site of Al.", "On the potential's interstitial and saddle, r²SCAN found forces of 0.11 eV/Å (rms). Relaxing them in r²SCAN moved atoms by up to 0.09 Å. That took 1 step for the interstitial and 1 step for the saddle.", "Joining hops into one network in all three directions takes 0.55 eV, by a calculation that rests partly on structures which only the potential PET-MAD relaxed."]}, "run_times": {"this_property": ["The learned potential PET-MAD, relaxations and nudged elastic bands for an interstitial's hops (55 atoms, at least 6 paths, minima and saddles relaxed again with 217 atoms): 9.3 min on 16 vCPUs (AMD EPYC).", "The learned potential PET-OMat, relaxations and nudged elastic bands for an interstitial's hops (55 atoms, at least 5 paths, minima and saddles relaxed again with 217 atoms): 2.4 min on 16 vCPUs (AMD EPYC).", "The learned potential PET-OMat, finite-difference Hessian to precondition DFT's steps, 2 runs (55 atoms): 43 to 53 s each on 4 vCPUs (AMD EPYC).", "r²SCAN single point, 4 runs (55 atoms, 5×5×5 k-mesh): 63 s to 2.8 min each on 16 vCPUs, summing to 6.9 min.", "Together these used 5.1 vCPU-hours."]}}